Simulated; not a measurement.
{"formula": "Cs6InS4", "space_group": "P6_3mc", "property": "band gap", "method": {"name": "HSE06, without phonons or spin–orbit coupling", "program": "dft", "known_error": "We have no test on such magnets, and in our tests on 44 magnetic insulators of 3d metals HSE06 missed the measured gap by 0.7 eV on average."}, "notes": ["Whether the gap is direct is judged in the zone of the magnetic cell, which is twice as large as the crystal's primitive cell and folds its bands.", "HSE06 with spin–orbit coupling isn't set up here for magnets.", "Spin–orbit coupling, which is left out, may change this gap.", "The remaining notes are on the crystal's structure and ground state.", "r²SCAN+rVV10 can choose the wrong magnetic order, or give one to a crystal that really has none."], "structure": {"cell": {"a": 10.921, "c": 8.239}, "sites": [["Cs", "6c", 0.1366, 0.8634, 0], ["Cs", "6c", 0.47, 0.53, 0.3034], ["In", "2b", "1/3", "2/3", 0.6983], ["S", "2b", "1/3", "2/3", 0.0033], ["S", "6c", 0.2079, 0.7921, 0.6026]], "relaxed_in": "r²SCAN+rVV10", "starting_structure": "a calculated one from the Alexandria database"}, "values": {"band_gap_eV": 0.67, "gap_type": "indirect", "least_direct_gap_eV": 0.77, "band_gap_with_spin_orbit_eV": null}, "ground_state": {"method": "r²SCAN+rVV10", "program": "dft", "energy_above_hull_meV_per_atom": 30, "band_gap_eV": 0.48, "magnetic_order": "antiferromagnetic"}, "notes_on_the_results": {"notes": ["The remaining notes are on the crystal's structure and ground state.", "Each spin is spread over several atoms or lies between them. The spin density's absolute value adds up to 0.77 μB per formula unit, and the moments within atomic spheres, without their signs, to 0.03. The state that counts as parallel spins has a net moment of 0.86 μB per formula unit."]}, "run_times": {"this_property": ["HSE06 single point with band energies (44 atoms, 4 k-points, bands at 7 k-points, spin-polarised): 17 min on 32 vCPUs (Intel Xeon)."]}}